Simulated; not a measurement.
{"material": "SiH on WS₂", "family": "stacked monolayers of unlike semiconductors", "design": {"first": "WS2", "second": "SiH"}, "what": "The band offsets of one monolayer on another. The barrier for an electron is the second sheet's conduction edge less the first's, and for a hole the first's valence edge less the second's. Where a sheet's two faces are of different elements, the one named last faces the other sheet. A polar sheet's free structure may be given either way up. No sheet's stability was tested. Structures are Cartesian, in Å.", "method": "Each free sheet is relaxed in r²SCAN+rVV10 within its structure type, after a rough relaxation in PBEsol. Its band edges against the vacuum are HSE06's, with r²SCAN's shift by spin–orbit coupling. A slightly strained common cell, relaxed in r²SCAN+rVV10, adds the dipole that joining makes. It stands for a twisted or incommensurate stack, on which the spacing and binding depend. The sheets' mixing of states and screening of each other are left out, as are excitons, and an alloy is one ordered cell. All is in VASP, without spin polarisation.", "check_against_measurements": {"summary": "No barrier for electrons was scored against a measurement in this family. Five between dichalcogenides of Mo, W or Pt were missed by 0.07 eV on average (Baranowski 2017, Li 2021, Catanzaro 2023, Zhao 2024, Zhang 2025). The one that was found for another sheet, from MoS₂ into BN, is converted from two measurements for holes that disagree (Xing 2020, Huberich 2026), and the calculation is 1.3 eV under their mean. The barrier for holes failed its check, mostly through doubtful measurements that it missed by up to 2.8 eV, as from WSe₂ into SnS₂ (Zribi 2019). It was 0.4 to 0.5 eV too small into BN from three dichalcogenides (Ulstrup 2019, Sushko 2020, Magorrian 2022), and 0.4 too large from MoSe₂ into PbI₂ (Xiao 2020). From WS₂ into GaS it is 0.97 eV, against 0.58 for stoichiometric GaS and 0.92 for a sulphur-poor film (Lu 2021). The least change below is a guess from those misses. No binding energy was checked.", "properties": {"barrier for electrons": {"bar": "unchecked", "least_change_taken_as_resolved": "0.6 eV"}}, "failed": {"barrier for holes": "an error in a change of 1.12 eV, against a bar of 0.35 and 1.07 for predicting no change, mostly through three doubtful measurements among nine"}}, "caution": "Some of these results are doubtful; see the notes after them.", "first": {"name": "WS2", "formula": "WS2", "structure_type": "trigonal prisms, like MoS₂", "edges_against_the_facing_vacuum_eV": {"r2SCAN": {"valence": -5.894, "conduction": -3.929}, "HSE06": {"valence": -6.093, "conduction": -3.777}, "HSE06_with_spin_orbit_shift": {"valence": -5.878, "conduction": -3.834}}, "edges_in_this_cell's_zone": ["K", "K"], "gap_eV": 2.044, "least_direct_gap_eV": 2.044, "vacuum_rise_from_far_to_facing_side_eV": -0.0, "before_relaxing": {"symbols": ["S", "W", "S"], "cell": [[3.1702, 0.0, 0.0], [-1.5851, 2.745474, 0.0], [0.0, 0.0, 17.166287]], "positions": [[0.0, 1.830316, 7.0], [0.0, 0.0, 8.583144], [0.0, 1.830316, 10.166287]]}, "relaxed": {"symbols": ["S", "W", "S"], "cell": [[3.173337, 0.0, 0.0], [-1.586668, 2.74819, 0.0], [0.0, 0.0, 17.126216]], "positions": [[-0.0, 1.832127, 7.0], [-0.0, 0.0, 8.563108], [-0.0, 1.832127, 10.126216]]}}, "second": {"name": "SiH", "formula": "SiH", "structure_type": "a honeycomb capped on both sides", "edges_against_the_facing_vacuum_eV": {"r2SCAN": {"valence": -5.288, "conduction": -2.831}, "HSE06": {"valence": -5.566, "conduction": -2.642}, "HSE06_with_spin_orbit_shift": {"valence": -5.55, "conduction": -2.643}}, "edges_in_this_cell's_zone": ["Γ", "M"], "gap_eV": 2.907, "least_direct_gap_eV": 3.195, "vacuum_rise_from_far_to_facing_side_eV": -0.0, "before_relaxing": {"symbols": ["H", "Si", "Si", "H"], "cell": [[3.7074, 0.0, 0.0], [-1.8537, 3.210703, 0.0], [0.0, 0.0, 17.428893]], "positions": [[0.0, 0.0, 7.0], [0.0, 0.0, 8.42], [-0.0, 2.140468, 9.008893], [-0.0, 2.140468, 10.428893]]}, "relaxed": {"symbols": ["H", "Si", "Si", "H"], "cell": [[3.856507, 0.0, 0.0], [-1.928253, 3.339833, 0.0], [0.0, 0.0, 17.708693]], "positions": [[0.0, 0.0, 7.0], [0.0, 0.0, 8.491607], [0.0, 2.226555, 9.217086], [0.0, 2.226555, 10.708693]]}}, "alignment": "type II, with electrons in WS₂ and holes in SiH, 1.74 eV apart", "barriers_from_first_into_second_eV": {"electron": 1.17, "hole": -0.307}, "stack": {"principal_strains": [[0.0056, 0.0056], [-0.0055, -0.0055]], "spacing_A": 2.711, "rigid_binding_meV_per_A2": 9.94, "rise_of_second_sheet_by_the_dipole_eV": -0.021, "before_relaxing": {"symbols": ["S", "W", "S", "S", "W", "S", "S", "W", "S", "S", "W", "S", "S", "W", "S", "S", "W", "S", "S", "W", "S", "S", "W", "S", "S", "W", "S", "S", "W", "S", "S", "W", "S", "S", "W", "S", "S", "W", "S", "H", "Si", "Si", "H", "H", "Si", "Si", "H", "H", "Si", "Si", "H", "H", "Si", "Si", "H", "H", "Si", "Si", "H", "H", "Si", "Si", "H", "H", "Si", "Si", "H", "H", "Si", "Si", "H", "H", "Si", "Si", "H"], "cell": [[11.505751, 0.0, 0.0], [5.752876, 9.964275, 0.0], [0.0, 0.0, 23.615909]], "positions": [[10.178166, 7.920321, 7.0], [8.850578, 9.197792, 8.563108], [10.178166, 7.920321, 10.126216], [13.275868, 7.153838, 7.0], [11.948281, 8.431309, 8.563108], [13.275868, 7.153838, 10.126216], [4.867819, 6.387356, 7.0], [15.045983, 7.664827, 8.563108], [4.867819, 6.387356, 10.126216], [7.965521, 5.620873, 7.0], [6.637934, 6.898344, 8.563108], [7.965521, 5.620873, 10.126216], [11.063223, 4.85439, 7.0], [9.735636, 6.131861, 8.563108], [11.063223, 4.85439, 10.126216], [2.655174, 4.087908, 7.0], [12.833338, 5.365379, 8.563108], [2.655174, 4.087908, 10.126216], [5.752876, 3.321425, 7.0], [4.425289, 4.598896, 8.563108], [5.752876, 3.321425, 10.126216], [8.850579, 2.554942, 7.0], [7.522991, 3.832413, 8.563108], [8.850579, 2.554942, 10.126216], [11.948281, 1.78846, 7.0], [10.620694, 3.065931, 8.563108], [11.948281, 1.78846, 10.126216], [3.540232, 1.021977, 7.0], [2.212645, 2.299448, 8.563108], [3.540232, 1.021977, 10.126216], [6.637934, 0.255494, 7.0], [5.310347, 1.532965, 8.563108], [6.637934, 0.255494, 10.126216], [15.488512, 9.453286, 7.0], [8.408049, 0.766483, 8.563108], [15.488512, 9.453286, 10.126216], [7.080463, 8.686804, 7.0], [0.0, 0.0, 8.563108], [7.080463, 8.686804, 10.126216], [4.145251, 6.81285, 16.615909], [4.145251, 6.81285, 15.124302], [6.062876, 5.705709, 14.398823], [6.062876, 5.705709, 12.907216], [7.980501, 6.81285, 16.615909], [7.980501, 6.81285, 15.124302], [9.898126, 5.705709, 14.398823], [9.898126, 5.705709, 12.907216], [11.815752, 6.81285, 16.615909], [11.815752, 6.81285, 15.124302], [13.733377, 5.705709, 14.398823], [13.733377, 5.705709, 12.907216], [2.227625, 3.491425, 16.615909], [2.227625, 3.491425, 15.124302], [4.14525, 2.384284, 14.398823], [4.14525, 2.384284, 12.907216], [6.062876, 3.491425, 16.615909], [6.062876, 3.491425, 15.124302], [7.980501, 2.384284, 14.398823], [7.980501, 2.384284, 12.907216], [9.898126, 3.491425, 16.615909], [9.898126, 3.491425, 15.124302], [11.815751, 2.384284, 14.398823], [11.815751, 2.384284, 12.907216], [0.31, 0.17, 16.615909], [0.31, 0.17, 15.124302], [7.980501, 9.027133, 14.398823], [7.980501, 9.027133, 12.907216], [4.14525, 0.17, 16.615909], [4.14525, 0.17, 15.124302], [11.815752, 9.027133, 14.398823], [11.815752, 9.027133, 12.907216], [7.980501, 0.17, 16.615909], [7.980501, 0.17, 15.124302], [15.651002, 9.027133, 14.398823], [15.651002, 9.027133, 12.907216]]}, "relaxed": {"symbols": ["S", "W", "S", "S", "W", "S", "S", "W", "S", "S", "W", "S", "S", "W", "S", "S", "W", "S", "S", "W", "S", "S", "W", "S", "S", "W", "S", "S", "W", "S", "S", "W", "S", "S", "W", "S", "S", "W", "S", "H", "Si", "Si", "H", "H", "Si", "Si", "H", "H", "Si", "Si", "H", "H", "Si", "Si", "H", "H", "Si", "Si", "H", "H", "Si", "Si", "H", "H", "Si", "Si", "H", "H", "Si", "Si", "H", "H", "Si", "Si", "H"], "cell": [[11.505751, 0.0, 0.0], [5.752876, 9.964275, 0.0], [0.0, 0.0, 23.538905]], "positions": [[10.178024, 7.920134, 7.001138], [8.850052, 9.197511, 8.558792], [10.177412, 7.919737, 10.118572], [13.275617, 7.153994, 7.000926], [11.948101, 8.431655, 8.558639], [13.275202, 7.155863, 10.117136], [4.867326, 6.387112, 7.000689], [15.045693, 7.665091, 8.55784], [4.866509, 6.388257, 10.116396], [7.965042, 5.621164, 7.000841], [6.637399, 6.898373, 8.558414], [7.965808, 5.620495, 10.117711], [11.063387, 4.85449, 7.000891], [9.735654, 6.131833, 8.55891], [11.065111, 4.853549, 10.116926], [2.655079, 4.087368, 7.000788], [12.833515, 5.365346, 8.55863], [2.655259, 4.087269, 10.117368], [5.752796, 3.32144, 7.000097], [4.42518, 4.598976, 8.558525], [5.75337, 3.321652, 10.116037], [8.850547, 2.555448, 7.000265], [7.523151, 3.832521, 8.558029], [8.8527, 2.554982, 10.11308], [11.948104, 1.78833, 7.000121], [10.621276, 3.065753, 8.557309], [11.948178, 1.786439, 10.110995], [3.540517, 1.021699, 7.000771], [2.212615, 2.29884, 8.558042], [3.539384, 1.020771, 10.116912], [6.638265, 0.255766, 7.000596], [5.31014, 1.533146, 8.558323], [6.638239, 0.257041, 10.116077], [15.488539, 9.453172, 7.0], [8.408254, 0.766939, 8.556862], [15.488049, 9.454617, 10.109978], [7.080396, 8.686887, 7.000473], [-0.000168, -0.000351, 8.555741], [7.078362, 8.686236, 10.113645], [4.145131, 6.812474, 16.538897], [4.145442, 6.812962, 15.047748], [6.063582, 5.70546, 14.317713], [6.063431, 5.705304, 12.826048], [7.980321, 6.8129, 16.538829], [7.980679, 6.81291, 15.047521], [9.898193, 5.706046, 14.317347], [9.897477, 5.70633, 12.825621], [11.815633, 6.812698, 16.538795], [11.815842, 6.812871, 15.047433], [13.733755, 5.705503, 14.317567], [13.733296, 5.70539, 12.825878], [2.227698, 3.491429, 16.538887], [2.227678, 3.491483, 15.047689], [4.145749, 2.384581, 14.317594], [4.145348, 2.384852, 12.825821], [6.062619, 3.491525, 16.538889], [6.063005, 3.491423, 15.047755], [7.97989, 2.384156, 14.318671], [7.978829, 2.383995, 12.827681], [9.897753, 3.491592, 16.538872], [9.898205, 3.491457, 15.047584], [11.815918, 2.385197, 14.319379], [11.815286, 2.385827, 12.828812], [0.310056, 0.170035, 16.538905], [0.310125, 0.170053, 15.047614], [7.981812, 9.027451, 14.318345], [7.982043, 9.027758, 12.827243], [4.1454, 0.17016, 16.538848], [4.145374, 0.169995, 15.047576], [11.815995, 9.026562, 14.317555], [11.815441, 9.026123, 12.825949], [7.980285, 0.169923, 16.538876], [7.980668, 0.170009, 15.047644], [15.651637, 9.026375, 14.319699], [15.651415, 9.025849, 12.829403]]}}, "notes_on_the_results": {"warnings": ["One barrier is too near zero for this method to settle the type of alignment."]}, "run_times": ["r²SCAN+rVV10 relaxation of a free sheet in VASP, on 10×10 k-points (3 atoms): 177 s on 16 vCPUs (AMD EPYC).", "r²SCAN and HSE06 bands of a free sheet in VASP, on 18×18 k-points (3 atoms): 328 s on 16 vCPUs (AMD EPYC).", "r²SCAN bands of a free sheet with spin–orbit coupling in VASP, on 36×36 k-points (3 atoms): 400 s on 16 vCPUs (AMD EPYC).", "r²SCAN+rVV10 relaxation of a free sheet in VASP, on 8×8 k-points (4 atoms): 206 s on 16 vCPUs (AMD EPYC).", "r²SCAN and HSE06 bands of a free sheet in VASP, on 12×12 k-points (4 atoms): 108 s on 16 vCPUs (Intel Xeon).", "r²SCAN bands of a free sheet with spin–orbit coupling in VASP, on 24×24 k-points (4 atoms): 93 s on 16 vCPUs (AMD EPYC).", "r²SCAN+rVV10 search for the stack's spacing in VASP, on 2×2 k-points (75 atoms): 1,061 s on 60 vCPUs (AMD EPYC).", "r²SCAN+rVV10 relaxation of the stack in VASP, on 2×2 k-points (75 atoms): 572 s on 60 vCPUs (AMD EPYC).", "r²SCAN+rVV10 energy and dipole of the stack in VASP, on 2×2 k-points (75 atoms): 271 s on 60 vCPUs (AMD EPYC).", "r²SCAN+rVV10 energy and dipole of the stack's lower sheet in VASP, on 2×2 k-points (39 atoms): 302 s on 60 vCPUs (AMD EPYC).", "r²SCAN+rVV10 energy and dipole of the stack's upper sheet in VASP, on 2×2 k-points (36 atoms): 96 s on 60 vCPUs (AMD EPYC)."]}